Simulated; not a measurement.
{"formula": "MgPd6Pt5", "space_group": "Cmmm", "property": "orbital make-up of the electronic states", "method": {"name": "r²SCAN, with Löwdin's projections of the states", "program": "our DFT code", "known_error": "In our tests on 61 crystals, our DFT code and VASP agreed within 0.05 eV on a centre and 1 point on a share nine times in ten, but another choice of orbitals often changes a share by 10 to 60% of itself, and typically moves a centre by 0.1 eV, or by 0.3 for an early metal's d and 0.7 for a metal's p."}, "notes": ["Our DFT code projects the states on free atoms' orbitals, made orthogonal by Löwdin's method, and our own script averages over energy, so counts and shares are approximate.", "A shell's centre is the mean energy of the middle 80% of its filled states, over all its element's atoms, and its marks are the means around their 10% and 90% points. Its count includes its share of the bonds, so a formally empty shell has one too.", "Energies are from the Fermi level, and states are counted down to −12 eV. A shell may have gaps between its marks, so its centre is a mean and needn't be a level. Weight in a distant band can pull a mark far out, and the centre too.", "Densities of states are of both spins, and are converged to about 5%, except beside narrow peaks and in dips. Those at the Fermi level are averaged over about 0.1 eV, so beside a steep edge they take in its tail.", "The rest of the states lies in shells that aren't named, such as most elements' outer s, or in no orbital, as between the atoms. Most metals' empty p shells aren't projected on, so their neighbours' counts and shares take in part of that weight.", "These states are calculated without spin–orbit coupling, which would split Pt 5d."], "structure": {"cell": {"a": 3.943, "b": 11.771, "c": 7.793}, "sites": [["Mg", "2a", 0, 0, 0], ["Pd", "4l", 0, 0.5, 0.2455], ["Pd", "8n", 0, 0.1672, 0.2469], ["Pt", "2d", 0, 0, 0.5], ["Pt", "4i", 0, 0.3355, 0], ["Pt", "4j", 0, 0.3363, 0.5]], "relaxed_in": "r²SCAN", "starting_structure": "a calculated one from the Alexandria database"}, "values": {"filled_shells": {"Pd 4d": {"electrons_per_atom": 9.3, "centre_eV": -2.74, "lower_mark_eV": -5.1, "upper_mark_eV": -0.6}, "Pt 5d": {"electrons_per_atom": 9.0, "centre_eV": -2.98, "lower_mark_eV": -5.3, "upper_mark_eV": -0.5}}, "states_at_the_fermi_level_per_eV_per_atom": 1.22, "mean_states_per_eV_per_atom_in_ranges_from_the_fermi_level": {"−1.5 to 0 eV": 1.49, "−0.3 to 0 eV": 1.57, "0 to 0.3 eV": 0.94, "0 to 1.5 eV": 0.45}, "shares_at_the_fermi_level_percent": {"Pd 4d": 53, "Pt 5d": 41, "the rest": 6}, "states_at_the_fermi_level_per_eV_per_atom_of_its_element": {"Pd 4d": 1.28, "Pt 5d": 1.2}}, "ground_state": {"method": "r²SCAN", "program": "our DFT code", "energy_above_hull_meV_per_atom": 31, "magnetic_order": "none"}, "notes_on_the_results": {"notes": ["Within 1.5 eV of the Fermi level the density of states, per eV and atom and averaged over about 0.1 eV, is highest (1.85) at −0.30 eV. Within 1.5 eV of the Fermi level it is lowest (0.24) at the upper end of that range."]}, "run_times": {"this_property": ["Our DFT code, r²SCAN single point with density of states (12 atoms, 500 k-points, 2,916-point k-mesh for the density of states): 99 s on 16 vCPUs (Intel Xeon)."]}}